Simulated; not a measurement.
{"formula": "Ca2UHfN4", "space_group": "P2/m", "property": "magnetic ground state among collinear orders", "method": {"name": "r²SCAN", "program": "dft", "known_error": "On compounds of Ce, Yb and the actinides in our tests, it told rightly whether a magnet has a net moment or is an antiferromagnet in 29 of 41, and gave moments to 30 of 43 that have no magnetic order. Its competing phases and elements may have used any of our builds. Put on one zero, their energies agreed within 0.13 meV per atom in nine of ten, but about one magnetic run in fifty ended in another state."}, "notes": ["The moments are spins alone, and a site's is that within a sphere whose radius is about 0.4 of its atom's shortest bond.", "A label such as N1 counts that element's sites, in the structure's order.", "The values with spin–orbit coupling rest on a further run, with no atom moved and the spins started along c. All the others leave it out. A small change in an actinide's spin doesn't show that the coupling matters little.", "The polarisation is averaged over about 0.1 eV.", "A partly filled 5f shell has several states in r²SCAN, and a calculation can end in one that is up to 0.1 eV per atom above the lowest, with another gap and another ranking of the magnetic orders. In our tests, r²SCAN's volumes for metals with moments on uranium ran from 4% too small to 7% too large. In our tests against measurement, r²SCAN bound U₂N₃ too strongly, by 0.12 to 0.15 eV per atom, though it had UN's formation energy right.", "The moments on uranium are the spins alone, without the orbital moment, which opposes the spin and is usually as large or larger. The real moments on uranium, and their order, may be quite different, and in many such metals they vanish.", "DFT can miss strong correlation in the 5f bands of uranium, so the real states at the Fermi level may be quite different.", "r²SCAN can give a metal moments that are too large, or that the real one lacks, and can choose the wrong order."], "caution": "Some of these results are doubtful; see the notes after them.", "values": {"magnetic_order": "ferromagnetic", "kind_of_order_is_decided_in_this_method": true, "net_moment_μB_per_formula_unit": 1.71, "magnetisation_T": 0.18, "site_moments_μB": {"U": 1.29, "N1": -0.06, "N2": -0.03}, "spin_polarisation_at_fermi_level_percent": 44, "with_spin_orbit": {"sizes_of_spin_moments_μB": {"U": 1.18}, "net_spin_moment_μB_per_formula_unit": 1.65}, "without_it_on_the_same_k_points": {"sizes_of_spin_moments_μB": {"U": 1.29}, "net_spin_moment_μB_per_formula_unit": 1.75}, "list_of_orders": [{"order": "parallel spins", "energy_meV_per_magnetic_atom": 0}, {"order": "spins opposed in none of the U–U pairs at 3.40 Å, all at 5.86 Å and all at 5.94 Å", "energy_meV_per_magnetic_atom": 1.4}, {"order": "spins opposed in none of the U–U pairs at 3.40 Å, none at 5.86 Å and all at 5.94 Å", "energy_meV_per_magnetic_atom": 3.0}, {"order": "spins opposed in none of the U–U pairs at 3.40 Å, all at 5.86 Å and none at 5.94 Å", "energy_meV_per_magnetic_atom": 6.5}, {"order": "spins opposed in all of the U–U pairs at 3.40 Å, none at 5.86 Å and all at 5.94 Å (0.5 to 1.3 μB on U)", "energy_meV_per_magnetic_atom": 57}]}, "structure": {"cell": {"a": 5.861, "b": 3.397, "c": 5.936, "beta": 108.62}, "sites": [["Ca", "1a", 0, 0, 0], ["Ca", "1e", 0.5, 0.5, 0], ["U", "1f", 0, 0.5, 0.5], ["Hf", "1g", 0.5, 0, 0.5], ["N", "2m", 0.2504, 0, 0.7159], ["N", "2n", 0.2659, 0.5, 0.2889]], "relaxed_in": "r²SCAN", "starting_structure": "a calculated one from the Alexandria database"}, "ground_state": {"method": "r²SCAN", "program": "dft", "energy_above_hull_meV_per_atom": 31}, "notes_on_the_results": {"notes": ["By their coarse meshes of k-points, the list's energies can be several meV off.", "This is the lowest state found from 11 collinear starts. The list's distances and energies, per U, are from rougher runs with fewer k-points, on the structure relaxed from parallel spins. With the full k-points, and relaxed only where that promised a gain, the best other state lies 4.2 meV per U higher. The list leaves out further states, from +34 up.", "Spin–orbit coupling takes the ground state's density of states at the Fermi level from 0.27 to 0.33 per eV per atom."]}}